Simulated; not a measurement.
{"formula": "InAlS3", "space_group": "P6_1", "property": "spin–orbit splittings at the band edges", "method": {"name": "r²SCAN with spin–orbit coupling", "program": "dft", "known_error": "In our tests on 11 semiconductors with no atom heavier than tellurium, r²SCAN's split-off energies were typically 5% under the measured ones (in Carrier and Wei, arXiv:cond-mat/0403409), while its gaps are usually too narrow, and its spin splittings have had only one test against measurement (Sakano et al., arXiv:1205.3005)."}, "notes": ["The bands, and so the gap, were made self-consistent with spin–orbit coupling, with no atom moved.", "Coordinates of k are in the reciprocal axes of the conventional cell.", "The remaining notes are on the crystal's structure and ground state.", "The gap in r²SCAN is typically 20 to 30% too narrow, by our tests."], "structure": {"cell": {"a": 6.777, "c": 17.971}, "sites": [["In", "6a", 0.0001, 0.3331, 0], ["Al", "6a", 0.018, 0.3337, 0.6381], ["S", "6a", 0.0053, 0.2942, 0.5115], ["S", "6a", 0.0306, 0.66, 0.3519], ["S", "6a", 0.0334, 0.3654, 0.1495]], "relaxed_in": "r²SCAN", "starting_structure": "a calculated one from the Materials Project"}, "values": {"r²SCAN_gap_without_the_coupling_eV": 2.9, "r²SCAN_gap_with_the_coupling_eV": 2.89, "valence_top_at": "near k = (0.12, 0.04, 0.33)", "conduction_bottom_at": "K", "valence_spin_splitting_meV": 5, "conduction_spin_splitting_meV": 0}, "ground_state": {"method": "r²SCAN", "program": "dft", "energy_above_hull_meV_per_atom": 0, "magnetic_order": "none"}, "notes_on_the_results": {"notes": ["Without the coupling, neither edge is a threefold level that lies clear of the other bands, so no split-off energy is given.", "Spins at the valence edge: the band's two branches lie 5.2 meV apart. The edge lies 0.171 Å⁻¹ from A, where time reversal makes them meet, and 16 meV higher than the band there. That is more than the splitting, so the edge has been moved by something else, and no linear coefficient describes it. Close to A the band's branches part by 2αk, with α of 0.35 eV Å along [0 0 1] and next to nothing across it, which doesn't count as the edge's.", "Spins at the conduction edge: the band's two branches lie within 1 meV of each other. The edge is a valley away from the k-points at which time reversal makes them meet, so it has no linear coefficient."]}, "run_times": {"this_property": ["r²SCAN+SOC single point with band energies (30 atoms, 32 k-points, with a search for the band edges over many further k-points): 91 s on 16 vCPUs (AMD EPYC)."]}}